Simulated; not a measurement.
{"formula": "C12H6N4", "space_group": "P2_1/c", "property": "relaxed structure and formation energy", "method": {"name": "r²SCAN+rVV10", "program": "dft", "known_error": "On molecular and organic crystals with hydrogen in our tests, none with a Hubbard U, it put 14 formation energies 0.1 eV per atom below their measured enthalpies, and made volumes 5% too small, on average. Its competing phases and elements may have used any of our builds. Put on one zero, their energies agreed within 0.13 meV per atom in nine of ten, but about one magnetic run in fifty ended in another state."}, "notes": ["A learned potential took the relaxation's first steps, and DFT finished it. No distortion of lower symmetry was looked for, except any that an order of spins or orbitals brings, so the crystal may be unstable against one.", "The hull is built from a list of measured and predicted phases of these elements, in the same method. Most of those were relaxed by a learned potential and then loosely by DFT, which in a few left the potential's cell as it was.", "The formation energy leaves out zero-point energy, which matters with so much hydrogen.", "The cohesive energy is relative to free atoms, and not to free molecules.", "An organic compound can lie far above the hull and still keep, since its bonds change only over high barriers.", "The groups are judged by their atoms' distances, and leave out bonds to metals.", "A label such as C1 counts that element's sites, in the structure's order.", "The formation energy is relative to graphite, H₂ molecules and N₂ molecules.", "Our list of phases has no other structure of this formula, so none was compared.", "In a crystal of molecules, the gap in r²SCAN+rVV10 was typically 35 to 45% narrower than by G₀W₀ in our tests."], "values": {"formation_energy_eV_per_atom": 0.153, "energy_above_hull_meV_per_atom": 298, "cohesive_energy_eV_per_atom": 5.56, "band_gap_eV": 3.41, "gap_is_direct": false, "least_direct_gap_eV": 3.55, "density_g_per_cm3": 1.49, "volume_Å3_per_atom": 10.46, "magnetic_order": "none", "covalent_groups_of_non_metals_per_formula_unit": {"C12H6N4": 1}, "dimensions_of_bonding": 0, "is_polar": false, "nearest_neighbours_Å": {"C–H": 1.08, "C–N": 1.16}, "neighbours": {"C1 and C5": "1 N at 1.34 Å and 2 C at 1.39 to 1.48 Å", "C2, C3 and C4": "1 H at 1.08 Å and 2 C at 1.38 to 1.40 Å (C–C–C 117 to 119°)", "C6": "1 N at 1.16 Å and 1 C at 1.43 Å (N–C–C 178°)", "H1, H2 and H3": "1 C at 1.08 Å", "N1": "2 C at 1.34 Å (117° apart)", "N2": "1 C at 1.16 Å"}, "lowest_mixture_of_other_formulas": [{"formula": "C", "share_of_atoms": 0.477}, {"formula": "C3H6N6", "space_group": "P2_1/c", "share_of_atoms": 0.341, "formation_energy_eV_per_atom": -0.23}, {"formula": "NH3", "space_group": "P2_13", "share_of_atoms": 0.182, "formation_energy_eV_per_atom": -0.365, "structure_is_from": "the Materials Project"}], "energy_above_that_mixture_meV_per_atom": 298}, "measured": ["Measured at 150 K: a = 3.812 Å, b = 10.039 Å, c = 12.984 Å and β = 91.33° (Peter et al., Crystal Growth and Design, 2017; COD 4518392). The relaxed volume is 7.3% smaller. In the measured cell, the relaxed fractional coordinates put every atom but H within 0.13 Å of its measured place, and every H within 0.24 Å. A measured place of H is often rough, above all where it was found with X-rays, which hardly see H and put it too near the atom that it is bonded to.", "Measured: volume 11.00 Å³/atom (120 K, diffraction)."], "structure": {"cell": {"a": 3.654, "b": 9.937, "c": 12.688, "beta": 92.35}, "sites": [["C", "4e", 0.0287, 0.0584, 0.465], ["C", "4e", 0.0091, 0.7047, 0.5715], ["C", "4e", 0.059, 0.6888, 0.0032], ["C", "4e", 0.1312, 0.2303, 0.8305], ["C", "4e", 0.2161, 0.1365, 0.307], ["C", "4e", 0.3746, 0.1049, 0.2085], ["H", "4e", 0.0804, 0.6035, 0.5486], ["H", "4e", 0.1754, 0.1508, 0.7739], ["H", "4e", 0.169, 0.7049, 0.9265], ["N", "4e", 0.1661, 0.032, 0.3712], ["N", "4e", 0.5107, 0.0806, 0.13]], "relaxed_in": "r²SCAN+rVV10", "before_relaxation": {"source": "a measured one from the Crystallography Open Database", "space_group": "P2_1/c", "cell": {"a": 3.812, "b": 10.039, "c": 12.984, "beta": 91.33}, "sites": [["C", "4e", 0.0235, 0.0586, 0.4657], ["C", "4e", 0.028, 0.7089, 0.5703], ["C", "4e", 0.0728, 0.6859, 0.0039], ["C", "4e", 0.1132, 0.2323, 0.8347], ["C", "4e", 0.2037, 0.138, 0.3112], ["C", "4e", 0.3632, 0.1072, 0.2138], ["H", "4e", 0.0936, 0.6213, 0.5509], ["H", "4e", 0.1472, 0.1619, 0.787], ["H", "4e", 0.1688, 0.7002, 0.938], ["N", "4e", 0.1617, 0.0334, 0.3738], ["N", "4e", 0.4944, 0.0843, 0.1377]]}}, "notes_on_the_results": {"notes": ["Its volume ends 7% smaller than in the measured structure from which it began. The calculation leaves out thermal and zero-point expansion.", "The strongest bonds, judged by their lengths, form separate C₁₂H₆N₄ groups, and the shortest contact between those is H–H at 2.46 Å. Between atoms other than H it is C–N at 3.28 Å.", "No moments survive from a start with parallel spins.", "The band gap is indirect, from Γ to a point near k = (0.48, 0, 0.37). The least direct gap lies at a point near k = (0, 0.26, 0). Here k is in the reciprocal axes of the conventional cell."]}, "run_times": {"relaxation_and_ground_state": ["The learned potential PET-MAD, first guess at the structure, which DFT may not use (44 atoms): 20 s on 4 vCPUs (Intel Xeon).", "r²SCAN+rVV10 single point (44 atoms, 20 k-points, spin-polarised): 13 s on 16 vCPUs (Intel Xeon).", "r²SCAN+rVV10 relaxation, 3 runs (44 atoms): from 7 s (80 k-points, 2 steps) to 30 s (20 k-points, 13 steps) on 16 vCPUs, summing to 45 s.", "r²SCAN+rVV10 single point with band energies, 3 runs (44 atoms, 24 k-points): from 7 s (bands at 81 k-points) to 18 s (bands at 20 k-points) on 16 vCPUs, summing to 40 s.", "Together these used 27 vCPU-minutes."]}}